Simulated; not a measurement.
{"formula": "La2ThRe2N6", "space_group": "I4/mmm", "property": "Bader charges", "method": {"name": "r²SCAN, with Bader's analysis of the density", "program": "our DFT code", "known_error": "In our tests on over 100 crystals, our DFT code's and VASP's mean charges of an element differed by 0.01 e in the median, and by about 0.3 e at most, in perchlorates, where our DFT code's match a calculation with all the electrons."}, "notes": ["Sites are numbered by element in the order of the structure's list, and are given only where an element's atoms differ by 0.05 e or more.", "A Bader charge is not an oxidation state: in a salt it's usually smaller, and in an alloy it also counts how the atoms share the space.", "Our own script averages the atoms' charges, and gives any maximum of the density on a bond between two like atoms of a non-metal or metalloid to those atoms.", "Electrons between the atoms, as in an electride, count as an atom's unless the density has a maximum there.", "The values leave out spin–orbit coupling."], "values": {"mean_charges_e": {"La": 1.89, "Th": 2.31, "Re": 1.6, "N": -1.55}, "charges_of_unlike_sites_e": {"N1": -1.6, "N2": -1.52}, "mean_basin_volumes_Å3": {"La": 18.8, "Th": 17.2, "Re": 12.8, "N": 12.2}}, "structure": {"cell": {"a": 3.937, "c": 19.857}, "sites": [["La", "4e", 0, 0, 0.1861], ["Th", "2a", 0, 0, 0], ["Re", "4e", 0, 0, 0.4123], ["N", "4e", 0, 0, 0.3046], ["N", "8g", 0, 0.5, 0.0839]], "relaxed_in": "r²SCAN", "starting_structure": "a calculated one, made by putting other elements into a structure from the Materials Project or the Crystallography Open Database and relaxing it with the learned potential PET-OMat"}, "ground_state": {"method": "r²SCAN", "program": "our DFT code", "energy_above_hull_meV_per_atom": 46, "magnetic_order": "none"}, "run_times": {"this_property": ["Our DFT code, r²SCAN single point with Bader charges (11 atoms, 675 k-points): 36 s on 4 vCPUs (Intel Xeon)."]}}